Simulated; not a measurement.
{"what": "The passage of one Ir atom through monolayer h-BN with a four-atom hole (one N and its three neighbours) whose 6 rim atoms are replaced by O.", "series": ["Metals through monolayer h-BN with a four-atom hole (one N and its three neighbours) whose 6 rim atoms are replaced by O (the metal changes)", "Ir through openings in monolayer h-BN (the opening changes)"], "method": "Plane-wave PAW DFT in our DFT code, with a smooth cutoff about 570 eV, Gaussian smearing of 0.01 eV, a dipole correction and a search for lower electronic states at each minimum and top. Structures, and every value that names no other method, are from r²SCAN+rVV10 on Γ alone, at its own lattice constant. The values of HSE06+rVV10, rev-vdW-DF2, RPBE are single points at those structures, and not their own minima or saddles. HSE06's rVV10 has our DFT code's own fitted damping. RPBE has no dispersion. The periodic cell is neutral, with one guest, and the sheet free-standing, with no substrate, metal film or field. Energies are static, with no zero-point or thermal terms, and with collinear spin and no spin–orbit coupling.", "search": "The learned potential PET-MAD-S 1.6 proposed the structures: it dropped the atom on up to ten spots of each face (or of one, where they're alike) and put it at 16 random places in the sheet, all within 3.1 Å of the defect's middle. The minima and tops given here were then relaxed in r²SCAN+rVV10, with every atom free and the cell fixed, the tops by a climbing elastic band. The atom was also dropped into the widest channel, and straight over the potential's best landing, in r²SCAN+rVV10 itself. The path is the lowest over all those hops, which may be joined through copies by symmetry. Hops that looked far lower than the highest weren't climbed. No path was tried on which the atom stays behind in place of one of the sheet's, so a lower route may exist.", "lab_check": "The barriers are unchecked, as we found no measured one for a metal's passage through a known opening. Against related measurements, mostly on supported sheets or bulk crystals, r²SCAN+rVV10 missed two of our marks. Taking a top under the free atom's energy plus 0.3 eV as passable, it gave 4 of 5 reported outcomes (3 of them inferred with DFT's help), but not the only one that was blocked, Au at bilayer silica. For K on graphene it gave a binding 46% (0.46 eV) stronger, and a height just over 7% lower, than those on graphite, against marks of 25% and 7%. It met our marks on 6 bond lengths in graphene's holes (1.2% off on average; 4 are EXAFS fits of N-doped carbon powders) and on adatoms' sites and magnetism (5 of 6 right, but not Co's site).", "known_errors": "The search can miss a lower path or minimum. A second one, with other random starts and twice the effort, moved 5 of 58 random cases' barriers by over 0.1 eV: one down by 0.4 eV (53%), and four up by 8 to 14%. Another learned potential led DFT to a barrier over 0.1 eV lower in 2 of 27 (by 4 to 5%), and to such a deeper minimum in 1 of 28 (by 7% of its binding). Cells about twice as large moved 10 barriers by 0.05 eV on average (1.5% of their mean, but 45% of the smallest), and their binding energies by up to 7%, though the cases that depend most on the k-mesh weren't among them. In 4 cases VASP, on the same structures, differed by up to 0.02 eV in the barrier (at most 8%) and up to 0.13 eV in the binding energy (29% of that one).", "definitions": "A minimum counts if the guest has pulled none of the sheet's atoms from its place and lies within 3.9 Å of the defect's axis, or else only where no other was found. A landing is the lowest such one that an atom dropped from that side relaxed into, which can lie within the sheet, or at which the proposed paths stopped at over 0.5 Å from the middle on that side, if the way from there has the same top. A barrier is the path's top over that landing, so it leaves out the energy to get away again afterwards. The binding energy is the free atom's and the empty sheet's, less that of the deepest minimum that counts, which needn't lie on the path. A height is over the sheet's middle plane, as that lies about the atom. The solid metal is fcc Ir.", "empty_sheet": {"cell": "B33O6N29", "unstrained_lattice_constant_A": 2.499, "faces_are_alike": true, "widest_straight_channel_radius_to_the_nuclei_A": 2.56, "buckling_A": 0.01, "cell_moment_muB": {"r²SCAN+rVV10": 0.0, "HSE06+rVV10": 0.0, "rev-vdW-DF2": 0.0, "RPBE": 0.0}, "highest_filled_and_lowest_empty_level_from_the_upper_vacuum_eV": {"r²SCAN+rVV10": [-6.24, -0.85], "HSE06+rVV10": [-6.8, -1.04]}, "about": "This is the lowest form that was found from starts near the plain cut. One whose atoms have hopped to other sites could be lower.", "largest_move_as_the_opening_relaxed_A": 0.1}, "free_atom_moment_muB": {"r²SCAN+rVV10": 3.0, "HSE06+rVV10": 3.0, "rev-vdW-DF2": 3.0, "RPBE": 3.0}, "outcome": "In r²SCAN+rVV10 the cell's moment is 3 μB at the upper landing and 1 at the top, so the barrier assumes that the spin changes freely on the way.", "energies": {"barrier_from_above_eV": {"r²SCAN+rVV10": 0.96, "HSE06+rVV10": 0.89, "rev-vdW-DF2": 0.61, "RPBE": 1.09}, "binding_energy_eV": {"r²SCAN+rVV10": 0.77, "HSE06+rVV10": 0.56, "rev-vdW-DF2": 0.58, "RPBE": -0.03}, "top_over_the_free_atom_eV": {"r²SCAN+rVV10": 0.19, "HSE06+rVV10": 0.33, "rev-vdW-DF2": 0.03, "RPBE": 1.12}, "deepest_minimum_over_the_solid_metal_eV": {"r²SCAN+rVV10": 6.82}, "top_over_the_solid_metal_eV": {"r²SCAN+rVV10": 7.77}, "deepest_minimum_over_an_adatom_on_the_perfect_sheet_eV": {"r²SCAN+rVV10": 0.3, "HSE06+rVV10": 0.34, "rev-vdW-DF2": 0.42, "RPBE": 0.26}, "top_over_an_adatom_on_the_perfect_sheet_eV": {"r²SCAN+rVV10": 1.25, "HSE06+rVV10": 1.23, "rev-vdW-DF2": 1.02, "RPBE": 1.35}}, "agreement": {"barrier_from_above": "The 4 functionals span 0.48 eV (50% of r²SCAN+rVV10's value), and agree on the sign.", "binding_energy": "The 4 functionals span 0.80 eV (104% of r²SCAN+rVV10's value), and differ in sign.", "top_over_the_free_atom": "The 4 functionals span 1.09 eV (574% of r²SCAN+rVV10's value), and agree on the sign."}, "rates": {"about": "log₁₀ of the passages a second of an atom at the upper landing, by Arrhenius's law with an assumed, and not calculated, attempt frequency of 10¹³ per second. It leaves out getting away on the far side, and the atom's leaving by easier ways.", "at_100_C": {"r²SCAN+rVV10": 0.0, "HSE06+rVV10": 1.0, "rev-vdW-DF2": 4.8, "RPBE": -1.7, "spread_in_decades": 6.5}, "at_400_C": {"r²SCAN+rVV10": 5.8, "HSE06+rVV10": 6.3, "rev-vdW-DF2": 8.4, "RPBE": 4.8, "spread_in_decades": 3.6}}, "landing_from_above": {"height_A": 1.93, "nearest_neighbours_A": {"O": [2.47, 2.49]}, "guest_hirshfeld_moment_muB": 2.83, "guest_bader_charge_e": -0.01, "largest_move_of_a_sheet_atom_A": 0.09, "cell_moment_muB": {"r²SCAN+rVV10": 3.0, "HSE06+rVV10": 3.0, "rev-vdW-DF2": 3.0, "RPBE": 3.0}, "highest_filled_and_lowest_empty_level_from_the_upper_vacuum_eV": {"r²SCAN+rVV10": [-4.5, -2.98], "HSE06+rVV10": [-4.89, -2.54]}}, "top_of_the_path": {"height_A": -0.13, "nearest_neighbours_A": {"O": [2.25, 2.26]}, "guest_hirshfeld_moment_muB": 0.98, "guest_bader_charge_e": 0.04, "largest_move_of_a_sheet_atom_A": 0.47, "cell_moment_muB": {"r²SCAN+rVV10": 1.0, "HSE06+rVV10": 1.0, "rev-vdW-DF2": 1.0, "RPBE": 1.0}, "highest_filled_and_lowest_empty_level_from_the_upper_vacuum_eV": {"r²SCAN+rVV10": [-2.61, -1.28], "HSE06+rVV10": [-2.82, -1.23]}, "energy_of_bending_the_sheet_alone_eV": 0.16}, "path": {"about": "From above to below, in r²SCAN+rVV10. Energies count from the landing from above, and the images' include the smearing's entropy.", "steps": [{"minimum_eV": 0.0, "height_A": 1.93, "nearest_neighbours_A": {"O": [2.47, 2.49]}}, {"hop": "climbed", "top_eV": 0.96, "images_height_A": [1.93, 1.55, 0.29, -0.13, -1.07, -1.87, -1.93], "images_eV": [0.0, 0.06, 0.87, 0.96, 0.29, 0.01, 0.0], "images_cell_moment_muB": [3.0, 3.0, 1.0, 1.0, 3.0, 3.0, 3.0]}, {"minimum_eV": 0.0, "height_A": -1.93, "nearest_neighbours_A": {"O": [2.47, 2.49]}}], "crosses_this_far_from_the_axis_A": 0.4}, "structures": {"about": "Cartesian positions in Å, from r²SCAN+rVV10, of the guest and of 24 of the sheet's atoms about its way.", "cell": [[14.996, 0.0, 0.0], [-7.498, 12.987, 0.0], [0.0, 0.0, 14.0]], "empty": ["B -2.44 2.88 0.00", "O -1.20 2.26 0.00", "B 1.28 -3.55 0.00", "N 2.50 -4.32 0.00", "O 1.35 -2.17 0.00", "O 2.56 -0.09 0.00", "B 0.00 2.93 0.00", "O 1.20 2.26 0.00", "N 0.00 4.36 0.00", "B 2.53 -1.46 0.00", "N 3.78 -2.18 0.00", "B 3.71 0.67 0.00", "B 2.44 2.88 0.00", "N 3.68 2.13 0.00", "N -4.99 -0.01 0.00", "N -2.50 -4.32 0.00", "N -3.78 -2.18 0.00", "B -3.71 0.67 0.00", "O -2.56 -0.09 0.00", "N -3.68 2.13 0.00", "B -1.28 -3.55 0.00", "N 0.00 -4.25 0.00", "B -2.53 -1.46 0.00", "O -1.35 -2.17 0.00"], "landing_from_above": ["Ir -0.03 -1.46 1.88", "B -2.43 2.88 -0.02", "O -1.20 2.26 -0.03", "B 1.27 -3.56 -0.04", "N 2.50 -4.32 0.00", "O 1.35 -2.17 -0.08", "O 2.56 -0.09 -0.07", "B 0.00 2.93 -0.01", "O 1.20 2.26 -0.03", "N 0.00 4.36 0.02", "B 2.54 -1.45 -0.03", "N 3.77 -2.18 0.02", "B 3.71 0.67 -0.03", "B 2.43 2.88 -0.02", "N 3.68 2.13 -0.03", "N -4.99 -0.01 0.00", "N -2.50 -4.32 0.00", "N -3.77 -2.18 0.02", "B -3.71 0.67 -0.04", "O -2.56 -0.09 -0.08", "N -3.68 2.13 -0.03", "B -1.27 -3.56 -0.04", "N 0.00 -4.26 -0.07", "B -2.54 -1.45 -0.03", "O -1.35 -2.17 -0.09"], "top_of_the_path": ["Ir -0.08 -0.44 -0.05", "B -2.44 2.87 0.08", "O -1.20 2.24 0.04", "B 1.28 -3.55 0.00", "N 2.50 -4.31 -0.02", "O 1.38 -2.15 -0.09", "O 2.59 -0.09 -0.19", "B 0.00 2.92 -0.02", "O 1.20 2.25 -0.07", "N 0.00 4.35 -0.03", "B 2.58 -1.45 -0.13", "N 3.80 -2.18 -0.11", "B 3.74 0.68 -0.14", "B 2.44 2.88 -0.08", "N 3.69 2.13 -0.10", "N -5.01 -0.01 0.07", "N -2.51 -4.32 0.08", "N -3.79 -2.18 0.06", "B -3.75 0.68 0.23", "O -2.62 -0.09 0.47", "N -3.69 2.13 0.15", "B -1.29 -3.56 0.20", "N 0.00 -4.24 0.10", "B -2.58 -1.46 0.29", "O -1.41 -2.19 0.43"]}, "run_times": ["relaxation with r²SCAN+rVV10 in our DFT code (2 atoms): 4 s on 8 vCPUs (AMD EPYC).", "starting structures, relaxed by the learned potential PET-MAD-S 1.6 (68 atoms): 58 s on 4 vCPUs (AMD EPYC).", "r²SCAN+rVV10 relaxations in our DFT code, with searches for lower electronic states, 10 runs (68 to 69 atoms): 30 to 780 s each on 16 vCPUs (AMD EPYC, Intel Xeon).", "a search for resting places and paths, by the learned potential PET-MAD-S 1.6 (69 atoms): 77 s on 8 vCPUs (AMD EPYC).", "r²SCAN+rVV10 climbing elastic band in our DFT code, with a search for lower electronic states at its top (69 atoms): 1,650 s on 16 vCPUs (AMD EPYC).", "single points in our DFT code, with searches for lower electronic states, by r²SCAN+rVV10, rev-vdW-DF2, RPBE, 4 runs (1 to 69 atoms): 94 to 297 s each on 16 vCPUs (AMD EPYC).", "HSE06+rVV10 single point in our DFT code, started from r²SCAN+rVV10's, with searches for lower electronic states (69 atoms): 39 s on one H100.", "HSE06+rVV10 single point in our DFT code, started from r²SCAN+rVV10's, with searches for lower electronic states, 3 runs (1 to 69 atoms): 17 to 34 s each on one H200.", "single points in our DFT code, with searches for lower electronic states, by r²SCAN+rVV10 (68 atoms): 29 s on 16 vCPUs (AMD EPYC).", "r²SCAN+rVV10 relaxation of the solid metal in our DFT code (1 atoms): 9 s on 8 vCPUs (AMD EPYC)."]}